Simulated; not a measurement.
{"formula": "Nb2W2Mo3", "space_group": "C2/m", "property": "plasma frequency and Fermi velocity", "method": {"name": "r²SCAN", "program": "Our DFT code and BoltzTraP2 26.3.1", "known_error": "In our tests on 28 metals, its plasma frequencies missed the measured ones by 13% in the median and were mostly too high, most of all in the magnets Fe and FeSn, at 1.7 and 2.6 times the measured."}, "notes": ["BoltzTraP2 interpolated the bands from 4237 irreducible k-points. The sums over the Fermi surface are at 300 K, without spin–orbit coupling. The plasma frequency is Drude's, unscreened. All electrons are taken to have one mean free path λ, which isn't calculated. Correlations that make electrons heavier are left out."], "structure": {"cell": {"a": 10.12, "b": 3.189, "c": 7.138, "beta": 98.13}, "sites": [["Nb", "4i", 0.289, 0, 0.8543], ["W", "4i", 0.4298, 0, 0.2892], ["Mo", "2a", 0, 0, 0], ["Mo", "4i", 0.1416, 0, 0.4317]], "relaxed_in": "r²SCAN", "starting_structure": "a calculated one from the Alexandria database"}, "values": {"plasma_frequency_eV": 6.77, "rms_fermi_velocity_1e5_m_per_s": 7.89, "resistivity_times_mean_free_path_1e-16_ohm_m2": 9.07, "lowest_plasma_frequency_eV": 6.41, "highest_plasma_frequency_eV": 7.16, "resistivity_times_mean_free_path_along_best_axis_1e-16_ohm_m2": 8.29, "resistivity_times_mean_free_path_along_worst_axis_1e-16_ohm_m2": 9.94}, "ground_state": {"method": "r²SCAN", "program": "our DFT code", "energy_above_hull_meV_per_atom": 31, "magnetic_order": "none"}, "repeats": [{"of": "a sum over the Fermi surface", "report": ["Fermi surface at 300 K, on the structure that our DFT code relaxed, by BoltzTraP2 on VASP's bands in r²SCAN without spin–orbit coupling.", "The plasma frequency is 7.19 eV along b, 6.76 at 12° from [101] and 6.49 at 8° from [10−1], with a root mean square of 6.82. The root-mean-square velocity is 7.96 × 10⁵ m/s. On its own k-mesh and at 300 K, this sum has 0.46 states per eV and atom at the Fermi level.", "With one mean free path for all electrons, the resistivity times that path is 8.22 × 10⁻¹⁶ Ω m² along b, 9.03 at 15° from [101] and 9.79 at 4° from [10−1], with a harmonic mean of 8.97.", "Each run chooses its own uniform k-mesh, which here has 48,000 points, so part of any difference from another run may be the mesh's."], "run_times": {"this_calculation": ["BoltzTraP2, band interpolation and Boltzmann transport, 3 runs (7 atoms, 7 bands): from 14 s (514 irreducible k-points) to 27 s (1,403 irreducible k-points) on 4 vCPUs (AMD EPYC), summing to 65 s.", "BoltzTraP2, band interpolation and Boltzmann transport, 2 runs (7 atoms, 7 bands): 50 s (4,237 irreducible k-points) and 8.6 min (12,232 irreducible k-points) on 32 vCPUs (Intel Xeon)."]}}], "notes_on_the_results": {"notes": ["The plasma frequency is 7.16 eV along b, 6.70 at 18° from [101] and 6.41 at 2° from [10−1], with a root mean square of 6.77. On their own k-mesh, these sums have 0.46 states per eV and atom at the Fermi level.", "The resistivity times λ is 8.29 × 10⁻¹⁶ Ω m² along b, 9.13 at 21° from [101] and 9.94 along [10−1], with a harmonic mean of 9.07."]}, "run_times": {"this_property": ["Our DFT code, r²SCAN single point with band energies, 9 runs (7 atoms, 432 k-points): from 9 s (bands at 208 k-points) to 19 s (bands at 1,403 k-points) on 16 vCPUs (AMD EPYC), summing to 2.1 min.", "BoltzTraP2, band interpolation and Boltzmann transport, 3 runs (7 atoms, 7 bands): from 24 s (514 irreducible k-points) to 34 s (1,403 irreducible k-points) on 4 vCPUs (AMD EPYC), summing to 84 s.", "BoltzTraP2, band interpolation and Boltzmann transport (7 atoms, 7 bands, 4,237 irreducible k-points): 46 s on 32 vCPUs (AMD EPYC).", "Together these used 64 vCPU-minutes."]}}